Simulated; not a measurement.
{"formula": "Hg3SnSe2F6", "space_group": "P-3m1", "property": "orbital make-up of the electronic states", "method": {"name": "r²SCAN+rVV10, with Löwdin's projections of the states", "program": "our DFT code", "known_error": "In our tests on 61 crystals, our DFT code and VASP agreed within 0.05 eV on a centre and 1 point on a share nine times in ten, but another choice of orbitals often changes a share by 10 to 60% of itself, and typically moves a centre by 0.1 eV, or by 0.3 for an early metal's d and 0.7 for a metal's p."}, "notes": ["Our DFT code projects the states on free atoms' orbitals, made orthogonal by Löwdin's method, and our own script averages over energy, so counts and shares are approximate.", "A shell's centre is the mean energy of the middle 80% of its filled states, over all its element's atoms, and its marks are the means around their 10% and 90% points. Its count includes its share of the bonds, so a formally empty shell has one too.", "What a shell has below the lowest energy that is counted, as in the 2s bands of N, O and F, is left out, so its count can be short.", "Energies are from the valence-band top, and states are counted down to −12 eV, or −17 for Hg 5d and Sn 5s. A shell may have gaps between its marks, so its centre is a mean and needn't be a level. Weight in a distant band can pull a mark far out, and the centre too.", "The shares of the highest filled and the lowest empty state are means over any states that are degenerate with them. Those within 0.3 eV can differ, since a flatter band nearby can outweigh that state.", "These states are calculated without spin–orbit coupling, which would split Hg 5d, Se 4p and Sn 5p.", "The remaining notes are on the crystal's structure and ground state.", "The gap of a halide in r²SCAN+rVV10 is typically 25 to 35% too narrow, by our tests."], "caution": "Some of these results are doubtful; see the notes after them.", "structure": {"cell": {"a": 7.742, "c": 4.57}, "sites": [["Hg", "3e", 0.5, 0, 0], ["Sn", "1b", 0, 0, 0.5], ["Se", "2d", "1/3", "2/3", 0.2383], ["F", "6i", 0.1224, 0.8776, 0.261]], "relaxed_in": "r²SCAN+rVV10", "starting_structure": "a calculated one, made by putting other elements into a structure from the Materials Project or the Crystallography Open Database and relaxing it with the learned potential PET-OMat"}, "values": {"filled_shells": {"Hg 5d": {"electrons_per_atom": 9.9, "centre_eV": -4.96, "lower_mark_eV": -5.9, "upper_mark_eV": -4.0}, "Sn 5s": {"electrons_per_atom": 0.5, "centre_eV": -5.94, "lower_mark_eV": -6.4, "upper_mark_eV": -4.3}, "Sn 5p": {"electrons_per_atom": 0.7, "centre_eV": -3.37, "lower_mark_eV": -4.2, "upper_mark_eV": -1.9}, "Se 4p": {"electrons_per_atom": 4.5, "centre_eV": -1.47, "lower_mark_eV": -5.6, "upper_mark_eV": -0.2}, "F 2p": {"electrons_per_atom": 5.7, "centre_eV": -2.07, "lower_mark_eV": -4.2, "upper_mark_eV": -0.9}}, "shares_within_0.3_eV_of_the_valence_band_top_percent": {"Se 4p": 72, "F 2p": 18, "Hg 5d": 4, "the rest": 6}, "shares_within_0.3_eV_of_the_conduction_band_bottom_percent": {"Se 4p": 40, "Hg 5d": 7, "Sn 5s": 2, "F 2p": 1, "the rest": 49}, "shares_of_the_highest_filled_state_percent": {"Se 4p": 83, "F 2p": 7, "Hg 5d": 5, "the rest": 4}, "shares_of_the_lowest_empty_state_percent": {"Se 4p": 42, "Hg 5d": 8, "Sn 5s": 3, "the rest": 46}}, "ground_state": {"method": "r²SCAN+rVV10", "program": "our DFT code", "energy_above_hull_meV_per_atom": 61, "magnetic_order": "none"}, "notes_on_the_results": {"notes": ["The rest of the states lies in shells that aren't named, such as most elements' outer s, or in no orbital, as between the atoms. At the conduction-band bottom it is so large that the named shells are a poor description. Most metals' empty p shells aren't projected on, so their neighbours' counts and shares take in part of that weight.", "The remaining notes are on the crystal's structure and ground state.", "The crystal lies 61 meV per atom above another structure of this formula, one from Alexandria in space group C2/m."]}, "run_times": {"this_property": ["Our DFT code, r²SCAN+rVV10 single point with density of states (12 atoms, 96 k-points, 972-point k-mesh for the density of states): 11 s on 16 vCPUs (AMD EPYC)."]}}